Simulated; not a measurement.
{"formula": "Ir2FeAl", "space_group": "P4/mmm", "property": "optical response and colour of a metal", "method": {"name": "r²SCAN", "program": "dft", "known_error": "In our tests on 21 metals, its reflectance near 633 nm missed the measured one by 4 percentage points in the median, but by 19 to 28 in copper, TiN and AuAl₂, and in an earlier test by 38 in VN."}, "notes": ["The spectrum is that of independent particles, without local fields or spin–orbit coupling. The free electrons' damping isn't calculated, but taken as 0.1 eV. The transitions between bands are smeared by 0.1 eV, and their lifetimes, which would smooth peaks and dips, are left out.", "A reflectance is a flat surface's at normal incidence, and the colour is that of its mirror reflection in daylight. They and ε are means over polarisations. The film is free-standing and has that mean ε, and the sunlight is AM1.5G. The sphere is far smaller than the wavelength, and a value for a range is a mean over photon energy. The dip is the lowest clear local minimum from 390 to 750 nm, and its place is only rough.", "These are the figures of the magnetic order that is given, and can change much with that order. The plasma energy and colour can be far off if the moments are false.", "The lowest plasmon is taken as the first energy at which ε₁ rises through zero with an ε₂ under 2, or under 5 if that zero is sharp. The strongest peak of energy loss can lie far higher. Over 8 eV ε₁ often grazes zero, so the plasmon can be many eV wide, and another zero could have counted. Its energy hasn't been tested against measurement.", "The remaining notes are on the crystal's structure and ground state.", "r²SCAN puts the magnetic metals Cr, Fe and Co too low in energy beside many of their compounds, so one that has been made can seem unstable, most of all where that element is among its competing phases.", "r²SCAN can give a metal moments that are too large, or that the real one lacks, and can choose the wrong order."], "structure": {"cell": {"a": 2.996, "c": 6.018}, "sites": [["Ir", "2g", 0, 0, 0.2523], ["Fe", "1c", 0.5, 0.5, 0], ["Al", "1d", 0.5, 0.5, 0.5]], "relaxed_in": "r²SCAN", "starting_structure": "a calculated one from the Alexandria database"}, "values": {"unscreened_plasma_energy_of_free_electrons_eV": 4.77, "least_unscreened_plasma_energy_over_polarisations_eV": 3.74, "polarisation_of_plasmon_and_onset": "across c", "lowest_plasmon_eV": 20.8, "interband_onset_eV": null, "reflectance_percent": {"450 nm": 51, "550 nm": 51, "633 nm": 49, "650 nm": 49}, "permittivity_at_633_nm": {"ε1": 14, "ε2": 20}, "dip_in_reflectance": {"wavelength_nm": 720, "reflectance_percent": 48}, "interband_ε2": {"0.5 eV": 8.3, "0.75 eV": 14, "1 eV": 19, "1.25 eV": 20, "1.5 eV": 19, "2 eV": 20, "3 eV": 22, "5 eV": 8.6}, "colour_CIELAB": {"L*": 76, "a*": 0, "b*": -1, "C*": 1}, "sunlight_absorbed_by_an_opaque_piece_percent": 48, "daylight_through_a_10_nm_film_percent": 19, "width_of_hyperbolic_range_eV": 0.0, "absorption_of_a_small_sphere_in_water_um2_per_um3": {"400 to 700 nm": 9.5, "700 to 1350 nm": 5.2}, "mean_interband_ε2_from_800_to_2500_nm": 17}, "ground_state": {"method": "r²SCAN", "program": "dft", "energy_above_hull_meV_per_atom": 29, "magnetic_order": "ferromagnetic"}, "notes_on_the_results": {"notes": ["The free electrons' plasma energy is 4.77 eV (5.2 across c and 3.7 along c). The plasmon is given for light polarised across c, where the crystal conducts best. That polarisation's ε₁ first rises through zero at 0.98 eV, but with an ε₂ of 20 that is too damped to count as a plasmon. The lowest zero that is sharp, or has little loss, is the plasmon at 20.80 eV.", "Up to 8 eV, the mean ε₂ of the transitions between bands has local peaks of 20 at 1.2 eV and 24 at 2.2 eV. For light polarised across c, the ε₂ of the transitions between bands is already over 1 at 0.3 eV, the lowest energy that is looked at, so no onset is given. A clear window, in which it stays under 1 just above the plasmon, is looked for only where the plasmon lies under 5 eV.", "At 633 nm, depending on the polarisation, it reflects 47% across c and 54% along c, a contrast of 7 points.", "The absorption of a small sphere of it in water has no strong, clear peak between 0.5 and 5 eV, but rises to 61 μm² per μm³ by 5 eV. The sphere's plasmon needs ε₁ near −3.5 and a small ε₂.", "From 6.03 eV to 6.42 eV, ε₁ is negative for one polarisation and positive for another, and that is the widest of several such stretches. But to count as hyperbolic it has to be larger in size than ε₂ in both, and no such range is 0.05 eV wide. Within that stretch it comes nearest at 6.13 eV, where ε is −0.78 + 5.4i across c and 0.72 + 5.2i along c.", "The remaining notes are on the crystal's structure and ground state.", "The crystal lies 29 meV per atom above another structure of this formula, one from our own calculations in space group P4/mmm too but with its atoms arranged differently."]}, "run_times": {"this_property": ["r²SCAN single point with independent-particle optics (4 atoms, 3,872 k-points, 968-point k-mesh for the optics, 63 bands, k·p interpolation between the k-points, spin-polarised): 2.2 min on 4 vCPUs (Intel Xeon)."]}}